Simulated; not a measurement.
{"formula": "TlSr2PuBr8", "space_group": "P2/m", "property": "relaxed structure and formation energy", "method": {"name": "r²SCAN+rVV10", "program": "dft", "known_error": "On compounds of Pa to Cm in our tests, with or without rVV10, it missed over 50 measured formation enthalpies by 0.07 to 0.08 eV per atom and 147 volumes by 2.2% on average."}, "notes": ["A learned potential took the relaxation's first steps, and DFT finished it. No distortion of lower symmetry was looked for, except any that an order of spins or orbitals brings, so the crystal may be unstable against one.", "The values with spin–orbit coupling rest on a further run, with no atom moved and the spins started along c. All the others leave it out. With Pa to Cm we haven't tested the coupling's effect on the formation energy against measurement, and it can differ much between functionals and between programs.", "The hull is built from a list of measured and predicted phases of these elements, in the same method. Most of those were relaxed by a learned potential and then loosely by DFT, which in a few left the potential's cell as it was.", "In our tests the cohesive energies of Th to Cm missed by up to 1 eV per atom.", "Without spin–orbit coupling, which lowers free atoms of Tl, Pb, Bi and Po, the cohesive energy is too high.", "The density takes Pu's mass number as 244.", "A label such as Br1 counts that element's sites, in the structure's order.", "Our list of phases has no other structure of this formula, so none was compared.", "A partly filled 5f shell has several states in r²SCAN, and a calculation can end in one that is up to 0.1 eV per atom above the lowest, with another gap and another ranking of the magnetic orders.", "The moments on plutonium are the spins alone, without the orbital moment, which opposes the spin and is usually as large or larger. The real moments on plutonium, and their order, may be quite different, or they may vanish. With five 5f electrons plutonium's real moment is about 1 μB at most, and with six it is zero, so a larger spin here doesn't mean a larger real moment.", "Plutonium has no stable isotope, so this crystal is radioactive.", "With spin–orbit coupling a gap in r²SCAN+rVV10 is usually too narrow, so it needn't be nearer the real one than the gap without.", "r²SCAN+rVV10 can choose the wrong magnetic order, or give one to a crystal that really has none."], "caution": "Some of these results are doubtful; see the notes after them.", "structure": {"cell": {"a": 6.873, "b": 9.283, "c": 7.005, "beta": 89.9}, "sites": [["Tl", "1a", 0, 0, 0], ["Sr", "2l", 0.5, 0.2474, 0.5], ["Pu", "1b", 0, 0.5, 0], ["Br", "2m", 0.2528, 0, 0.3778], ["Br", "2n", 0.2449, 0.5, 0.3447], ["Br", "4o", 0.2521, 0.2807, 0.8586]], "relaxed_in": "r²SCAN+rVV10", "before_relaxation": {"source": "a calculated one from the Alexandria database", "space_group": "P2/m", "cell": {"a": 7.014, "b": 9.434, "c": 7.2, "beta": 90.06}, "sites": [["Tl", "1a", 0, 0, 0], ["Sr", "2l", 0.5, 0.2478, 0.5], ["Pu", "1b", 0, 0.5, 0], ["Br", "2m", 0.2661, 0, 0.3664], ["Br", "2n", 0.2582, 0.5, 0.3262], ["Br", "4o", 0.2381, 0.2839, 0.8433]]}}, "values": {"formation_energy_eV_per_atom": -1.95, "energy_above_hull_meV_per_atom": 81, "cohesive_energy_eV_per_atom": 3.77, "band_gap_eV": 1.04, "gap_is_direct": false, "least_direct_gap_eV": 1.05, "density_g_per_cm3": 4.69, "volume_Å3_per_atom": 37.25, "magnetic_order": "ferromagnetic", "kind_of_order_is_decided_in_this_method": false, "net_moment_μB_per_formula_unit": 5.0, "formation_energy_with_spin_orbit_eV_per_atom": -1.924, "band_gap_with_spin_orbit_eV": 0.91, "dimensions_of_bonding": 3, "is_polar": false, "nearest_neighbours_Å": {"Pu–Br": 2.85, "Sr–Br": 2.98, "Tl–Br": 3.17}, "neighbours": {"Tl": "6 Br (2 at 3.17 and 4 at 3.28 Å) [TlBr₆ octahedron, angles 75 to 105°]", "Sr": "6 Br (2 at 2.98, 2 at 3.05 and 2 at 3.12 Å) [SrBr₆ octahedron, angles 79 to 99°]", "Pu": "6 Br (4 at 2.85 and 2 at 2.95 Å) [PuBr₆ octahedron, angles 86 to 94°]", "Br1": "2 Sr at 2.98 Å and 1 Tl at 3.17 Å", "Br2": "1 Pu at 2.95 Å and 2 Sr at 3.12 Å", "Br3": "1 Pu at 2.85 Å, 1 Sr at 3.05 Å and 1 Tl at 3.28 Å"}, "lowest_mixture_of_other_formulas": [{"formula": "SrBr2", "space_group": "P4/n", "share_of_atoms": 0.5, "formation_energy_eV_per_atom": -2.424, "structure_is_from": "the Materials Project"}, {"formula": "Tl2PuBr5", "space_group": "Pnma", "share_of_atoms": 0.333, "formation_energy_eV_per_atom": -1.49, "structure_is_from": "Alexandria"}, {"formula": "PuBr3", "space_group": "C2/m", "share_of_atoms": 0.167, "formation_energy_eV_per_atom": -1.936, "structure_is_from": "the Materials Project"}], "energy_above_that_mixture_meV_per_atom": 81}, "notes_on_the_results": {"notes": ["Through its 6 Br, Tl shares edges with 2 Pu, and corners with 8 Sr. Through its 6 Br, Sr shares edges with 2 Sr, and corners with 4 Tl and 4 Pu. Through its 6 Br, Pu shares edges with 2 Tl, and corners with 8 Sr.", "The formation energy is relative to hcp Tl, fcc Sr (ferromagnetic in r²SCAN+rVV10, unlike the real metal; the moments lower that metal by about 8 meV per Sr atom), distorted δ-Pu (not its usual form, antiferromagnetic in r²SCAN+rVV10, unlike the real metal) and solid Br₂.", "The magnetic order is undecided, since the lowest states are too close to rank with confidence.", "The band gap is indirect, from the zone-boundary point k = (0, 0.5, 0) to the zone-boundary point k = (0.5, 0, 0). Both edges of the gap belong to the majority spin. The least direct gap within one spin lies at the zone-boundary point k = (0.5, 0, 0). r²SCAN puts the filled 5f levels of plutonium too high and the empty ones too low, so the real gap may be much wider than r²SCAN's, as it was by 1.5 to 2 eV in our tests of three dioxides. Here k is in the reciprocal axes of the conventional cell.", "Spin–orbit coupling changes the gap by at most a third, and on average narrows the direct gaps by under a third of the least one, so the bands are taken not to be inverted by it."]}, "run_times": {"relaxation_and_ground_state": ["The learned potential PET-OMat, first guess at the structure, which DFT may not use (12 atoms): 7 s on 4 vCPUs (AMD EPYC).", "r²SCAN+rVV10 single point, 3 runs (12 atoms, spin-polarised): from 92 s (16 k-points, light settings) to 4.2 min (24 k-points) on 4 vCPUs (Intel Xeon), summing to 7.5 min.", "r²SCAN+rVV10 single point, 8 runs (24 atoms, spin-polarised): from 40 s (8 k-points, light settings) to 3.2 min (54 k-points) on 16 vCPUs, summing to 11 min.", "r²SCAN+rVV10 relaxation, 3 runs (spin-polarised): from 2.6 min (12 atoms, 96 k-points, 2 steps) to 9.3 min (24 atoms, 48 k-points, 2 steps) on 16 vCPUs, summing to 15 min.", "r²SCAN+rVV10 relaxation (24 atoms, 54 k-points, spin-polarised, 4 steps): 19 min on 32 vCPUs (Intel Xeon).", "r²SCAN+rVV10 single point with band energies, 3 runs (12 atoms, spin-polarised): from 42 s (96 k-points, bands at 67 k-points) to 1.9 min (96 k-points, bands at 30 k-points) on 16 vCPUs, summing to 3.6 min.", "r²SCAN+rVV10+SOC single point with band energies, 2 runs (12 atoms, 16 k-points): 4.8 min (bands at 17 k-points) and 14 min (with a search for the band edges over many further k-points) on 16 vCPUs (Intel Xeon).", "Together these used 24 vCPU-hours."]}}